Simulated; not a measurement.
{"formula": "Cs2PO4", "space_group": "P2_1/m", "property": "effective masses", "method": {"name": "r²SCAN+rVV10 without spin–orbit coupling or phonons, as the bare bands' conductivity masses, averaged over each edge's carriers at 300 K", "program": "The DFT code and BoltzTraP2 26.3.1"}, "notes": ["A carrier's mass is the harmonic mean over directions.", "The distance to the next band is the least at one k-point, among the states within 0.1 eV of the edge.", "A density-of-states mass is that of one band with both spins which would hold as many carriers.", "The moments are held in their order, which a real crystal may have lost at 300 K. Another order, even of nearly the same energy, can halve or double a heavy mass.", "Values are capped at 50 mₑ. A heavier mass is only rough, and the interpolation's noise can make it far too light.", "Coordinates of k are in the reciprocal axes of the conventional cell.", "The remaining notes are on the crystal's structure and ground state.", "Where the moments lie on non-metals, the gap in r²SCAN+rVV10 can be far narrower than a hybrid functional's.", "r²SCAN+rVV10 can choose the wrong magnetic order, or give one to a crystal that really has none."], "caution": "Some of these results are doubtful; see the notes after them.", "values": {"electron_mass_mₑ": 5.9, "electron_masses_by_direction_mₑ": {"along b": 3.1, "along [101]": 5.5, "at 15° from [10−1]": "over 50"}, "electron_density_of_states_mass_mₑ": 4.8, "effective_density_of_conduction_states_at_300_K_per_cm3": 2.6e+20, "conduction_bottom_at": "zone-boundary point k = (0.5, 0, −0.5)", "distance_to_the_next_conduction_band_of_its_spin_eV": 0.08, "distance_to_the_conduction_bottom_of_the_other_spin_eV": "over 5", "hole_mass_mₑ": 6.0, "hole_masses_by_direction_mₑ": {"along b": 4.8, "at 18° from a": 5.6, "at 18° from the normal to the ab plane": 9.1}, "hole_density_of_states_mass_mₑ": 2.9, "effective_density_of_valence_states_at_300_K_per_cm3": 1.3e+20, "valence_top_at": "zone-boundary point k = (0.5, 0, 0)", "distance_to_the_next_valence_band_of_its_spin_eV": 0.02, "distance_to_the_valence_top_of_the_other_spin_eV": 0.39}, "structure": {"cell": {"a": 6.362, "b": 6.441, "c": 8.019, "beta": 110.51}, "sites": [["Cs", "2e", 0.18, 0.25, 0.0238], ["Cs", "2e", 0.3564, 0.25, 0.5875], ["P", "2e", 0.7808, 0.25, 0.2361], ["O", "2e", 0.6065, 0.25, 0.3257], ["O", "2e", 0.672, 0.25, 0.0281], ["O", "4f", 0.0715, 0.5539, 0.7228]], "relaxed_in": "r²SCAN+rVV10", "starting_structure": "a calculated one from the Alexandria database"}, "ground_state": {"method": "r²SCAN+rVV10", "program": "dft", "energy_above_hull_meV_per_atom": 120, "magnetic_order": "ferromagnetic", "kind_of_order_is_decided_in_this_method": false}, "notes_on_the_results": {"notes": ["Electrons, whose edge lies at the zone-boundary point k = (0.5, 0, −0.5): 3.08 mₑ along b, 5.53 along [101] and 230 at 15° from [10−1], with a harmonic mean of 5.88. Their density-of-states mass, that of one band with both spins which would hold as many carriers as all their valleys do, is 4.80 mₑ. At the edge's own wavevector, the next band of its spin lies 0.32 eV higher. Among the states within 0.1 eV of the edge, that vertical distance falls to about 0.08 eV. The other spin's edge lies about 5.09 eV higher.", "The gap of these bands, 0.15 eV, is well under HSE06's, 1.24, so their edges may be other states than the real ones, or have other shapes.", "The remaining notes are on the crystal's structure and ground state.", "The crystal's relaxation moved far from the starting structure.", "The magnetic order is undecided, since the lowest states are too close to rank with confidence.", "The gap depends on the order: in r²SCAN+rVV10 and on the same k-points, another state, with opposed spins and no net moment, has a gap that is 0.06 eV wider."], "on_the_method": {"known_error": "We have no test on magnets or on bands as narrow as its electrons' and holes', whose masses depend strongly on the functional, and whose real carriers often hop as small polarons."}}, "run_times": {"this_property": ["r²SCAN+rVV10 single point with band energies, 4 runs (14 atoms, 144 k-points, spin-polarised): from 34 s (bands at 56 k-points) to 85 s (bands at 320 k-points) on 16 vCPUs (Intel Xeon), summing to 4.1 min.", "BoltzTraP2, band interpolation and Boltzmann transport (14 atoms, 10 bands, 302 irreducible k-points): 5 s on 4 vCPUs (Intel Xeon).", "Together these used 66 vCPU-minutes."]}}